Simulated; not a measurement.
{"formula": "CaNi4Ga8", "space_group": "I4/mmm", "property": "electric field gradients and quadrupole couplings", "method": {"name": "r²SCAN", "program": "our DFT code", "known_error": "In our tests on 74 crystals, 83 quadrupole couplings of various elements lay typically 10% from the measured ones, and within 25% four times in five, though small ones can be far off."}, "notes": ["The gradients are for atoms at rest. Vzz is the tensor's principal value of largest size. A coupling is the size of eQVzz/h, for the isotope's tabulated quadrupole moment Q (Stone, IAEA, INDC(NDS)-0833, 2021). A site's number counts its element's sites in the structure's order.", "The gradient at Ni is less sure than the known error says. In our repeats of gradients over 0.3 × 10²¹ V/m² that passed our other checks, our DFT code's and VASP's sizes differed by over a quarter at 17 of 48 sites of Ni and 12 of 44 of Ir, against 4% of all others."], "caution": "Some of these results are doubtful; see the notes after them.", "values": {"sites": {"Ca": {"Vzz_1e21_V_per_m2": 1.47, "asymmetry": 0.0, "isotope": "43Ca", "quadrupole_coupling_size_MHz": 1.45, "highest_NQR_line_MHz": 0.31}, "Ni": {"Vzz_1e21_V_per_m2": -2.68, "asymmetry": 0.23, "isotope": "61Ni", "quadrupole_coupling_size_MHz": 10.5, "highest_NQR_line_MHz": 5.29}, "Ga1": {"Vzz_1e21_V_per_m2": 6.06, "asymmetry": 0.28, "Vzz_axis": "along c", "isotope": "69Ga", "quadrupole_coupling_size_MHz": 25.1, "highest_NQR_line_MHz": 12.7}, "Ga2": {"Vzz_1e21_V_per_m2": 6.89, "asymmetry": 0.57, "Vzz_axis": "at right angles to c", "isotope": "69Ga", "quadrupole_coupling_size_MHz": 28.5, "highest_NQR_line_MHz": 15.0}}}, "structure": {"cell": {"a": 8.504, "c": 5.117}, "sites": [["Ca", "2a", 0, 0, 0], ["Ni", "8f", 0.25, 0.25, 0.25], ["Ga", "8i", 0.3425, 0, 0], ["Ga", "8j", 0.2754, 0.5, 0]], "relaxed_in": "r²SCAN", "starting_structure": "a calculated one from the Alexandria database"}, "ground_state": {"method": "r²SCAN", "program": "our DFT code", "energy_above_hull_meV_per_atom": 73, "magnetic_order": "none"}, "notes_on_the_results": {"notes": ["By Löwdin's projections, Ga1's p orbital along the axis of Vzz holds 0.64 electrons, and the two across it 0.80 each on average; Ga2's p orbital along the axis of Vzz holds 0.67 electrons, and the two across it 0.83 each on average. These counts move charge from anions to cations, so they compare only between sites with like neighbours, and to about 0.03 electron. In our tests an imbalance of under 0.2 electron followed the gradient poorly.", "At Ca and Ni, a coarser mesh of k-points may change the gradient by up to a quarter, or by 0.04 × 10²¹ V/m² where it is small."]}, "run_times": {"this_property": ["Our DFT code, r²SCAN single point with electric field gradients (13 atoms, 1,215 k-points): 15 s on 16 vCPUs (AMD EPYC).", "Our DFT code, r²SCAN single point with electric field gradients (13 atoms, 500 k-points): 28 s on 4 vCPUs (AMD EPYC).", "Our DFT code, r²SCAN single point (13 atoms, 500 k-points): 41 s on 4 vCPUs (AMD EPYC).", "Together these used 8.6 vCPU-minutes."]}}